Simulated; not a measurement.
{"title": "The residual resistivity of amorphous Ti54N36O10", "composition, at.%": {"Ti": 54.3, "N": 35.7, "O": 10.0}, "series": ["The residual resistivity of amorphous Ti–N–O with Ti:N about 3:2", "The residual resistivity of amorphous Ti–N–O with about 10 at.% O"], "method": "The Kubo–Greenwood formula, summed by our own script on the levels and velocities of plane-wave PAW DFT in VASP 6.6.1, in r²SCAN, PBEsol and LDA, all on structures that PBEsol relaxed at 520 eV on 2×2×2 k-points. Each method has one self-consistent run on each cell, on 8 other inequivalent k-points, at 400 eV, with a Gaussian smearing of 0.1 eV and the PBE PAW datasets N, O and Ti_pv. The runs have no spin, and no moments were tried. A periodic cell conducts perfectly by itself, so each one's conductivity, as a mean over directions, was summed with an added scattering rate η of 0.1 to 0.5 eV (a Lorentzian's half width), and fitted to 1/(ρ + aη) + cη. The result is the cells' mean ρ, and the extrapolation is our own. The atoms are at rest, so it leaves out phonons, as well as grain boundaries, surfaces, spin–orbit coupling and localisation beyond the cell.", "structures found by": "Three glasses of 140 atoms in a cube were quenched on the learned potential PET-MAD-XS, which has no spin, with every mass set to 40 u. Each random packing was held at 4200 K for 4 ps, cooled to 1260 K at a fixed volume, in 5 or 20 ps, and then further at zero pressure. The learned potential PET-MAD relaxed its atoms, and PBEsol then relaxed those and its volume. That is a far faster quench than any real one, and a deposited film may be less dense, differently ordered, partly crystalline or of several phases.", "our tests": "We haven't tested the size of the glass's cell, or the speed of its quench.", "lab check": "This method missed its lab check on glasses. r²SCAN (or PBEsol, for one with moments) was off by a factor of 1.5 on average, where our limit for passing is 1.35, against the measured resistivities of 14 amorphous alloys of transition metals with Si, Al or N. It was too low for 12 of them, and sevenfold too low for the richest in Si. It also put two of Ti with Si in the wrong order, among three pairs that differ only in composition. All were of two elements, only one had N, and none had Cu, Ru, Rh, Ir, B, C, O or two transition metals.", "doubts": ["Some of these results are doubtful; see the notes after them."], "results": {"r²SCAN": {"the residual resistivity, in µΩ·cm": 257, "the same from each cell alone, µΩ·cm": [229, 287, 254], "the same from η of 0.2 to 0.6 eV, µΩ·cm": 254, "states at the Fermi level, per eV and atom": 0.47}, "PBEsol": {"the residual resistivity, in µΩ·cm": 241, "the same from each cell alone, µΩ·cm": [220, 267, 234], "the same from η of 0.2 to 0.6 eV, µΩ·cm": 238, "states at the Fermi level, per eV and atom": 0.51}, "LDA": {"the residual resistivity, in µΩ·cm": 238, "the same from each cell alone, µΩ·cm": [219, 265, 231], "the same from η of 0.2 to 0.6 eV, µΩ·cm": 235, "states at the Fermi level, per eV and atom": 0.52}}, "the methods' range, as % of their mean": 8, "each element's rough share of the states at the Fermi level within the atoms' spheres, in r²SCAN, %": {"Ti": 93, "N": 5, "O": 2}, "the relaxed cells, in PBEsol": {"density, g/cm³": 4.84, "shortest and typical distance from an atom of the first element to the nearest of the second, Å": {"O–O": [2.44, 2.71], "O–N": [2.49, 2.68], "O–Ti": [1.86, 1.95], "N–N": [2.5, 2.74], "N–Ti": [1.83, 1.99], "Ti–Ti": [2.44, 2.72]}}, "the first cell": {"vectors, Å": [[11.61, 0.0, 0.0], [0.0, 11.61, 0.0], [0.0, 0.0, 11.61]], "atoms, Å": [["N", 10.36, 10.33, 5.09], ["N", 2.16, 10.97, 5.97], ["N", 0.67, 5.28, 0.36], ["N", 7.7, 2.87, 9.78], ["N", 8.57, 11.24, 7.71], ["N", 10.47, 4.85, 9.65], ["N", 4.16, 5.82, 0.84], ["N", 1.7, 5.54, 3.36], ["N", 4.15, 10.63, 3.84], ["N", 1.06, 9.59, 3.22], ["N", 6.23, 0.94, 8.34], ["N", 6.17, 4.4, 1.35], ["N", 6.48, 8.74, 4.07], ["N", 3.99, 3.27, 8.31], ["N", 0.77, 1.68, 11.41], ["N", 9.66, 2.88, 0.23], ["N", 8.25, 7.05, 3.12], ["N", 0.38, 8.78, 6.81], ["N", 11.53, 1.38, 5.88], ["N", 2.01, 7.74, 1.4], ["N", 6.75, 9.33, 7.88], ["N", 10.19, 11.38, 11.12], ["N", 10.04, 1.64, 9.09], ["N", 0.43, 11.26, 8.41], ["N", 6.15, 7.95, 0.29], ["N", 9.84, 5.47, 1.98], ["N", 2.7, 9.31, 8.42], ["N", 1.01, 9.58, 10.94], ["N", 4.68, 11.49, 0.35], ["N", 7.39, 11.46, 11.22], ["N", 5.49, 0.63, 5.43], ["N", 2.43, 6.63, 6.83], ["N", 0.91, 3.41, 8.62], ["N", 10.27, 9.14, 9.16], ["N", 5.18, 9.94, 9.83], ["N", 4.75, 7.12, 8.38], ["N", 10.8, 3.97, 3.92], ["N", 8.32, 5.19, 5.28], ["N", 8.54, 7.02, 8.82], ["N", 8.16, 2.73, 3.68], ["N", 10.89, 6.07, 5.9], ["N", 4.56, 3.41, 3.41], ["N", 0.87, 7.1, 9.4], ["N", 4.8, 6.14, 4.55], ["N", 5.89, 3.18, 6.14], ["N", 2.45, 3.77, 5.49], ["N", 7.95, 11.59, 4.77], ["N", 10.2, 7.34, 11.4], ["N", 2.13, 1.53, 3.84], ["N", 8.66, 8.26, 6.01], ["O", 10.96, 0.44, 2.9], ["O", 5.55, 4.3, 10.45], ["O", 8.91, 9.56, 2.57], ["O", 3.01, 2.54, 1.4], ["O", 4.17, 2.11, 10.76], ["O", 8.62, 2.28, 6.44], ["O", 2.43, 11.38, 1.81], ["O", 3.37, 7.9, 10.72], ["O", 10.78, 7.81, 3.65], ["O", 6.42, 10.43, 1.94], ["O", 8.02, 5.47, 11.3], ["O", 4.37, 8.73, 5.96], ["O", 2.69, 0.3, 9.96], ["O", 2.65, 4.05, 10.75], ["Ti", 8.7, 9.0, 7.92], ["Ti", 0.56, 6.81, 7.3], ["Ti", 2.53, 3.46, 3.3], ["Ti", 4.46, 4.19, 5.27], ["Ti", 2.21, 11.08, 3.84], ["Ti", 4.3, 1.38, 3.92], ["Ti", 6.46, 3.0, 2.69], ["Ti", 10.06, 11.17, 8.96], ["Ti", 6.72, 7.01, 8.15], ["Ti", 3.05, 0.87, 0.27], ["Ti", 2.6, 2.44, 9.42], ["Ti", 2.34, 8.77, 6.46], ["Ti", 6.53, 8.68, 6.01], ["Ti", 0.77, 4.9, 5.0], ["Ti", 4.57, 8.2, 3.99], ["Ti", 0.1, 4.84, 2.34], ["Ti", 6.95, 8.35, 2.15], ["Ti", 8.84, 0.88, 3.17], ["Ti", 8.72, 10.55, 0.85], ["Ti", 8.78, 1.29, 10.81], ["Ti", 8.4, 4.91, 9.29], ["Ti", 4.09, 7.84, 1.0], ["Ti", 6.34, 0.74, 1.08], ["Ti", 5.24, 7.93, 10.12], ["Ti", 4.74, 9.29, 7.98], ["Ti", 10.98, 4.53, 7.73], ["Ti", 7.51, 3.5, 0.04], ["Ti", 7.06, 1.83, 5.12], ["Ti", 5.71, 2.44, 9.64], ["Ti", 1.07, 5.06, 9.91], ["Ti", 8.14, 1.76, 8.23], ["Ti", 4.24, 10.46, 1.91], ["Ti", 11.01, 2.88, 10.22], ["Ti", 1.43, 3.32, 0.57], ["Ti", 7.8, 5.56, 1.87], ["Ti", 3.22, 9.89, 10.39], ["Ti", 5.94, 5.92, 0.0], ["Ti", 6.18, 10.88, 3.91], ["Ti", 8.48, 9.66, 4.53], ["Ti", 6.94, 10.88, 9.28], ["Ti", 9.52, 0.42, 5.99], ["Ti", 1.57, 9.69, 1.26], ["Ti", 0.24, 10.78, 6.37], ["Ti", 9.08, 6.39, 6.8], ["Ti", 2.03, 1.63, 5.8], ["Ti", 7.1, 4.5, 6.72], ["Ti", 10.81, 1.11, 1.01], ["Ti", 8.04, 7.52, 10.95], ["Ti", 9.82, 7.61, 1.82], ["Ti", 2.35, 5.83, 1.47], ["Ti", 1.13, 7.6, 3.17], ["Ti", 6.05, 9.97, 11.6], ["Ti", 0.67, 11.56, 10.44], ["Ti", 10.41, 7.04, 9.41], ["Ti", 2.42, 11.34, 8.04], ["Ti", 4.9, 1.76, 7.09], ["Ti", 4.86, 5.02, 8.76], ["Ti", 0.71, 7.39, 11.47], ["Ti", 9.35, 3.46, 5.12], ["Ti", 10.19, 5.26, 0.03], ["Ti", 0.68, 9.19, 8.88], ["Ti", 10.57, 9.37, 11.12], ["Ti", 6.94, 6.49, 4.48], ["Ti", 4.37, 6.71, 6.43], ["Ti", 4.93, 5.36, 2.75], ["Ti", 10.6, 8.31, 5.55], ["Ti", 4.14, 10.84, 5.81], ["Ti", 0.07, 1.64, 7.86], ["Ti", 9.45, 3.41, 2.24], ["Ti", 10.84, 10.1, 3.12], ["Ti", 2.38, 4.48, 7.35], ["Ti", 9.76, 5.93, 4.01], ["Ti", 6.81, 11.21, 6.69], ["Ti", 4.33, 3.74, 0.41], ["Ti", 2.83, 7.29, 8.86], ["Ti", 0.01, 2.0, 3.88]]}, "notes_on_the_results": {"doubts": ["A glass began to crystallise in its first quench, and was cooled again faster.", "A glass has some crystalline order, by its bonds' orientations or its Bragg peaks."]}, "run_times": ["melting and quenching, on the learned potential PET-MAD-XS, 3 runs (140 atoms): 1,502 to 1,847 s each on 4 vCPUs (AMD EPYC).", "relaxations with the learned potential PET-MAD, and not DFT, 3 runs (140 atoms): 35 to 48 s each on 4 vCPUs (AMD EPYC).", "PBEsol relaxation, in VASP, 6 runs (140 atoms): 880 to 4,025 s each on 32 vCPUs (AMD EPYC, Intel Xeon).", "r²SCAN single point with optical matrix elements, in VASP, 3 runs (140 atoms): 1,319 to 1,946 s each on 32 vCPUs (AMD EPYC, Intel Xeon).", "PBEsol single point with optical matrix elements, in VASP, 3 runs (140 atoms): 684 to 753 s each on 32 vCPUs (AMD EPYC, Intel Xeon).", "LDA single point with optical matrix elements, in VASP, 3 runs (140 atoms): 819 to 1,468 s each on 32 vCPUs (AMD EPYC)."]}